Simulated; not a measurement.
{"formula": "SrCN2", "space_group": "R-3m", "property": "relaxed structure and ground state", "method": {"name": "PBE+D3", "program": "dft", "in_general": "The crystal is relaxed with density functional theory in a plane-wave PAW code, using PBE+D3, with spin. That is PBE, a GGA functional, with the D3(BJ) correction for dispersion forces. DFT starts from a learned potential's guess (PET-MAD or PET-OMat) where that lies near the starting structure, and from the starting structure too where the guess goes far. A few collinear magnetic orders are tried wherever a moment survives, and the relaxation keeps the starting symmetry unless such an order lowers it. All this is at 0 K, for perfectly ordered crystals, without zero-point energy, spin–orbit coupling or a Hubbard U."}, "structure": {"cell": {"a": 3.964, "c": 15.148}, "sites": [["Sr", "3a", 0, 0, 0], ["C", "3b", 0, 0, 0.5], ["N", "6c", 0, 0, 0.4184]], "relaxed_in": "PBE+D3", "starting_structure": "a measured one from the Crystallography Open Database", "before_relaxation": {"space_group": "R-3m", "cell": {"a": 3.973, "c": 15.028}, "sites": [["Sr", "3a", 0, 0, 0], ["C", "3b", 0, 0, 0.5], ["N", "6c", 0, 0, 0.418]]}}, "values": {"volume_Å3_per_atom": 17.17, "density_g_per_cm3": 3.09, "formation_energy_eV_per_atom": -0.898, "band_gap_eV": 3.28, "least_direct_gap_eV": 4.25, "magnetic_order": "none"}, "measured": ["Measured at an unlisted temperature: a = 3.973 Å and c = 15.028 Å (Liao and Dronskowski, Acta Crystallographica E, 2004; COD 2204347). The relaxed volume is 0.3% larger. In the measured cell, the relaxed fractional coordinates put every atom within 0.01 Å of its measured place."], "notes_on_the_results": {"notes": ["Relaxed SrCN₂: space group R-3m, 4 atoms in the primitive cell, 17.17 Å³ per atom, 3.09 g/cm³", "Neighbours: Sr has 6 N at 2.63 Å [SrN₆ octahedron, angles 82 to 98°]. C has 2 N at 1.24 Å (180° apart). N has 1 C at 1.24 Å and 3 Sr at 2.63 Å. The shortest Sr–Sr distance is 3.96 Å.", "Formation energy: −0.898 eV per atom, from fcc Sr (space group Fm-3m), graphite (space group P6_3/mmc) and N₂ molecules.", "Magnetism: no moments survive from a start with parallel spins.", "Band gap (PBE+D3): 3.28 eV, indirect, from the zone-boundary point k = (0, 0, 1.5) to Γ. The least direct gap is 4.25 eV, at a point near k = (0.02, 0, 0.67). Here k is in the reciprocal axes of the conventional cell."]}, "run_times": {"this_calculation": ["PBE+D3 single point, 2 runs (4 atoms): 3 s (196 k-points, spin-polarised) and 5 s (675 k-points) on 4 vCPUs (AMD EPYC).", "PBE+D3 relaxation (4 atoms, 196 k-points, 5 steps): 4 s on 4 vCPUs (AMD EPYC).", "PBE+D3 single point with band energies, 3 runs (4 atoms, 196 k-points): from 3 s (bands at 13 k-points) to 4 s (bands at 99 k-points) on 4 vCPUs (AMD EPYC), summing to 10 s.", "s-dftd3, D3 dispersion energies at several volumes (4 atoms): 1 s on 4 vCPUs (Intel Xeon).", "Together these used 92 vCPU-seconds."]}}